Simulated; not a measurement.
{"material": "amorphous SiO₂/largely crystalline HfO₂ with an oxide layer of Zr, at 3.6×10¹⁴ cations/cm²", "family": "thinner and thicker dipole layers between amorphous silica and largely crystalline hafnia", "design": {"dopant": "Zr", "codopant": null, "share": 50, "cations": 4}, "added_cations_1e14_per_cm2": {"Zr": 3.63}, "method": "Learned potentials made this structure. NEP89 quenched the two films, and PET-MAD relaxed them, and then, with every mass set to 25 u, melted the middle of the stack at 5000 K, held it at 3200 K for 4.5 ps, cooled it to 1400 K in 9 ps and then to 100 K, and relaxed it. r²SCAN at 500 eV (PAW, Γ point, dipole correction) then relaxed it for up to 12 steps, towards 0.12 eV/Å. Atoms tagged 0 stayed where the potentials put them, and those tagged 2 moved as one body. The undoped stacks' and crystalline oxides' values were calculated beforehand in the DFT code, with the same PAW files. A threshold shift is the vacuum step of a blank, which is the same stack with a layer of HfO₂, less this stack's. The blank's layer has as many cations as this one. What HSE06 adds to the blank is taken from a blank with eight. No cell was tested for whether bonds still join the silica to the hafnia.", "check_against_measurements": "At this dose the method failed its check. With La, Al and Y, mean shifts from the blank were 0.165 V off, where predicting no shift gives 0.166, though the three came out in the measured order. From the stack with no layer, which wasn't the check's zero, they were 0.05 V off. The measured values were interpolated or scaled from other doses, and the other elements and quantities are unchecked at this one. No measured shift was compared for Zr.", "limits": "There is no silicon channel, gate metal or fixed charge, and the layer was put at the interface by hand. The potentials have no explicit long-range electrostatics. PET-MAD's energies favour large dipoles more than r²SCAN's do, so it probably exaggerates differences between layers. The slab's free faces can set its gap. The melt's height is fixed by an assumed volume for each oxide, which the added thickness mostly repeats.", "note": "This is one small glass. Its step scatters from glass to glass by 0.6 to 1.2 V, depending on the layer, so only the mean of many is a prediction. A state's shares are as the DFT code divides it among the atoms, and another division would give other shares.", "zero_of_the_shifts": "The blank only adds HfO₂ to HfO₂, which should shift nothing, yet its vacuum step lies 0.21 ± 0.05 V from that of the stack with no layer, for an unknown cause. So the zero of these shifts is unsure by about that much, and those from the blank were mostly more negative than the measured ones. This layer's mean shift is negative from the blank and positive from the stack with no layer, so the calculation doesn't show which way it moves a threshold.", "threshold_shift_of_all_cells_V": {"mean": -0.005, "standard_error": 0.066, "cells": 126, "mean_from_the_stack_with_no_layer": 0.207}, "r2SCAN": {"vacuum_step_hafnia_less_silica_eV": -0.941, "slab_gap_eV": 3.936, "highest_filled_state_shares": {"Si": 0.0, "O": 0.96, "Hf": 0.03, "Zr": 0.0}, "lowest_empty_state_shares": {"Si": 0.46, "O": 0.54, "Hf": 0.0, "Zr": 0.0}, "threshold_shift_V": -0.802, "largest_force_left_eV_per_angstrom": 0.042, "dopants": {"Zr": {"effective_coordination_number": 5.09, "oxygen_bond_angstrom": 2.066, "share_of_its_oxygens_on_Si": 0.39, "share_of_its_oxygens_on_Hf": 0.61}}, "Si_O_Si_bridges": 39, "oxygens_on_one_Si": 17, "O_O_bonds": 0}, "structure_from_the_learned_potentials": {"cell_angstrom": [10.5, 10.5, 28.0], "elements": "Si O O O O O O Si O Si O O Si O Si Si O O O O O O O Si O Si Si Si O Si O O Si O Si O O O Si Si O O O O O O Si Si O O O O O O Si Si O O O O O Si Si O O O O Si O Si O Si O Hf Hf O Hf Hf Hf O O Hf Hf O O Hf Hf O Hf O O O O O O O Hf O Hf Hf O O O Hf O O O O O O Hf O O Hf O O O Hf O O O Hf O O O Hf O Hf O O O O O O O Hf Hf O Hf Hf O O O O O O Zr O O Zr Zr O Zr O O O", "tags": "000101010101000101100110101010011100000101101001111000110010110010111110122221212221221211212122211112212211221111111222222112211121212112212111111111111111", "positions_angstrom": [[4.192, 7.309, 6.299], [10.113, 2.678, 6.975], [5.676, 0.878, 5.177], [4.159, 4.668, 12.214], [7.445, 2.252, 6.683], [6.597, 8.218, 12.512], [2.158, 2.069, 6.454], [5.212, 8.561, 11.798], [2.629, 6.923, 6.072], [0.087, 0.464, 11.661], [1.363, 6.406, 8.4], [5.132, 3.982, 15.21], [7.486, 5.762, 8.634], [6.693, 7.176, 8.521], [5.198, 10.013, 5.996], [8.17, 0.337, 9.814], [8.448, 8.192, 6.433], [7.744, 5.292, 10.16], [0.838, 9.529, 12.018], [10.499, 6.681, 6.032], [5.989, 3.708, 5.31], [2.922, 2.951, 10.767], [2.301, 5.902, 10.849], [3.377, 1.341, 7.25], [4.579, 0.99, 15.337], [1.363, 6.176, 6.772], [6.567, 4.713, 15.296], [5.959, 2.256, 6.06], [4.776, 10.104, 12.092], [1.162, 3.162, 7.136], [6.44, 9.789, 7.018], [10.288, 5.28, 10.395], [1.163, 5.687, 9.808], [9.194, 0.037, 10.992], [8.837, 1.728, 7.28], [5.156, 6.067, 5.94], [8.263, 9.516, 8.836], [6.666, 4.734, 7.68], [5.213, 7.354, 9.137], [4.364, 8.05, 18.226], [4.788, 8.552, 5.393], [5.162, 2.249, 11.799], [4.724, 6.022, 9.948], [4.737, 2.256, 7.16], [6.729, 0.602, 10.505], [1.644, 3.34, 8.691], [6.424, 5.077, 6.086], [5.89, 0.814, 11.901], [6.773, 0.808, 13.229], [2.981, 2.477, 13.347], [7.213, 9.012, 15.135], [8.926, 6.031, 7.95], [8.643, 1.626, 8.888], [3.774, 10.405, 6.666], [3.817, 3.066, 12.125], [8.878, 5.256, 11.368], [4.245, 7.67, 7.897], [7.83, 5.786, 5.585], [4.108, 7.376, 12.139], [1.404, 4.589, 6.449], [9.734, 9.252, 14.122], [0.761, 8.991, 13.568], [8.938, 6.659, 6.44], [8.978, 0.225, 6.668], [10.307, 1.407, 12.93], [2.813, 1.052, 8.747], [8.865, 6.539, 12.33], [2.065, 2.086, 9.753], [0.909, 1.279, 10.494], [3.881, 5.983, 11.349], [5.265, 8.567, 10.165], [8.029, 9.513, 7.226], [2.95, 7.833, 17.513], [9.602, 1.503, 22.396], [4.354, 9.336, 21.295], [0.856, 7.897, 22.819], [6.103, 1.501, 22.396], [0.936, 3.23, 17.32], [9.602, 6.752, 22.395], [4.419, 9.48, 19.044], [2.604, 8.22, 21.002], [7.852, 9.339, 21.298], [2.604, 6.749, 22.392], [7.848, 3.699, 15.148], [0.85, 5.456, 22.762], [0.853, 4.085, 21.293], [9.602, 5.749, 18.772], [7.848, 5.459, 22.768], [4.679, 3.149, 17.048], [9.668, 4.516, 17.152], [7.854, 2.651, 22.822], [9.41, 9.734, 17.02], [6.104, 2.972, 21.007], [0.808, 9.819, 19.217], [7.854, 7.9, 22.823], [4.352, 7.897, 22.821], [7.852, 4.089, 21.296], [5.756, 7.565, 17.499], [7.764, 8.47, 17.113], [6.131, 0.63, 18.692], [6.42, 2.064, 16.955], [2.603, 2.969, 21.001], [4.351, 2.648, 22.821], [2.439, 0.425, 18.566], [7.848, 0.21, 22.771], [9.591, 0.25, 20.811], [4.618, 4.312, 18.718], [2.795, 2.861, 16.499], [0.856, 2.648, 22.82], [2.599, 0.245, 20.81], [2.247, 6.164, 18.623], [7.898, 9.56, 19.128], [4.304, 6.796, 19.294], [7.943, 7.586, 13.852], [1.67, 0.369, 16.737], [0.569, 2.283, 15.281], [6.796, 6.092, 14.522], [0.854, 9.336, 21.294], [9.602, 8.224, 21.007], [6.098, 0.248, 20.811], [0.85, 0.206, 22.763], [4.353, 4.086, 21.294], [2.6, 5.495, 20.809], [7.84, 4.358, 19.165], [10.465, 4.717, 14.343], [6.103, 6.749, 22.395], [6.097, 5.498, 20.809], [6.122, 5.81, 18.712], [0.886, 4.49, 19.14], [7.967, 6.885, 18.471], [4.354, 0.206, 22.766], [1.368, 2.0, 18.853], [6.104, 8.222, 21.007], [4.309, 1.5, 18.407], [9.591, 5.499, 20.81], [8.09, 3.13, 17.483], [10.288, 0.319, 15.512], [9.603, 2.973, 21.007], [2.603, 1.5, 22.394], [9.554, 0.334, 18.754], [4.353, 5.455, 22.765], [9.768, 1.918, 17.425], [9.084, 7.146, 15.792], [0.543, 7.082, 18.737], [1.158, 7.498, 14.039], [6.415, 10.04, 17.112], [6.61, 0.517, 15.2], [7.858, 1.671, 18.981], [6.607, 4.796, 16.99], [0.358, 6.214, 15.421], [2.689, 1.375, 14.986], [8.552, 1.277, 15.144], [9.45, 3.009, 13.944], [8.865, 3.874, 12.18], [1.563, 10.185, 14.378], [1.688, 5.339, 16.823]]}, "structure_after_r2SCAN": {"cell_angstrom": [10.5, 10.5, 28.0], "elements": "Si O O O O O O Si O Si O O Si O Si Si O O O O O O O Si O Si Si Si O Si O O Si O Si O O O Si Si O O O O O O Si Si O O O O O O Si Si O O O O O Si Si O O O O Si O Si O Si O Hf Hf O Hf Hf Hf O O Hf Hf O O Hf Hf O Hf O O O O O O O Hf O Hf Hf O O O Hf O O O O O O Hf O O Hf O O O Hf O O O Hf O O O Hf O Hf O O O O O O O Hf Hf O Hf Hf O O O O O O Zr O O Zr Zr O Zr O O O", "tags": "000101010101000101100110101010011100000101101001111000110010110010111110122221212221221211212122211112212211221111111222222112211121212112212111111111111111", "positions_angstrom": [[4.192, 7.309, 6.299], [10.113, 2.678, 6.975], [5.676, 0.878, 5.177], [4.201, 4.721, 12.205], [7.445, 2.252, 6.683], [6.727, 8.279, 12.392], [2.158, 2.069, 6.454], [5.298, 8.612, 11.766], [2.629, 6.923, 6.072], [0.169, 0.47, 11.603], [1.363, 6.406, 8.4], [5.387, 4.039, 15.059], [7.486, 5.762, 8.634], [6.693, 7.176, 8.521], [5.198, 10.013, 5.996], [8.207, 0.333, 9.806], [8.448, 8.192, 6.433], [7.761, 5.291, 10.152], [0.991, 9.562, 11.868], [10.499, 6.681, 6.032], [5.989, 3.708, 5.31], [3.032, 3.0, 10.687], [2.325, 6.0, 10.872], [3.377, 1.341, 7.25], [4.82, 1.053, 15.231], [1.363, 6.176, 6.772], [6.8, 4.803, 15.145], [5.959, 2.256, 6.06], [4.875, 10.154, 12.104], [1.162, 3.162, 7.136], [6.44, 9.789, 7.018], [10.342, 5.221, 10.336], [1.21, 5.712, 9.82], [9.255, 0.052, 10.972], [8.837, 1.728, 7.28], [5.156, 6.067, 5.94], [8.263, 9.516, 8.836], [6.666, 4.734, 7.68], [5.213, 7.354, 9.137], [4.661, 8.16, 18.025], [4.788, 8.552, 5.393], [5.268, 2.311, 11.727], [4.734, 6.037, 9.958], [4.737, 2.256, 7.16], [6.756, 0.592, 10.452], [1.644, 3.34, 8.691], [6.424, 5.077, 6.086], [5.976, 0.866, 11.856], [6.948, 0.898, 13.114], [3.088, 2.5, 13.246], [7.444, 9.102, 14.984], [8.926, 6.031, 7.95], [8.643, 1.626, 8.888], [3.774, 10.405, 6.666], [3.92, 3.12, 12.048], [8.948, 5.26, 11.301], [4.245, 7.67, 7.897], [7.83, 5.786, 5.585], [4.201, 7.429, 12.161], [1.404, 4.589, 6.449], [9.94, 9.284, 13.96], [0.968, 9.016, 13.42], [8.938, 6.659, 6.44], [8.978, 0.225, 6.668], [10.449, 1.373, 12.912], [2.813, 1.052, 8.747], [9.018, 6.579, 12.206], [2.113, 2.126, 9.737], [0.936, 1.366, 10.478], [3.912, 6.05, 11.37], [5.253, 8.597, 10.135], [8.029, 9.513, 7.226], [3.262, 7.919, 17.293], [9.909, 1.62, 22.197], [4.662, 9.453, 21.096], [1.163, 8.014, 22.62], [6.41, 1.618, 22.197], [1.206, 3.322, 17.145], [9.909, 6.869, 22.196], [4.706, 9.588, 18.844], [2.911, 8.337, 20.803], [8.159, 9.456, 21.099], [2.911, 6.866, 22.193], [8.1, 3.803, 15.037], [1.157, 5.574, 22.562], [1.16, 4.203, 21.094], [9.901, 5.865, 18.586], [8.155, 5.576, 22.569], [4.919, 3.24, 16.908], [9.965, 4.652, 16.946], [8.161, 2.768, 22.623], [9.69, 9.85, 16.84], [6.411, 3.089, 20.808], [1.108, 9.907, 19.026], [8.162, 8.018, 22.623], [4.66, 8.015, 22.622], [8.159, 4.206, 21.097], [6.061, 7.678, 17.314], [8.067, 8.568, 16.95], [6.435, 0.756, 18.525], [6.673, 2.179, 16.817], [2.91, 3.086, 20.802], [4.658, 2.765, 22.621], [2.717, 0.525, 18.399], [8.156, 0.327, 22.572], [9.898, 0.367, 20.612], [4.872, 4.444, 18.542], [3.05, 2.91, 16.354], [1.163, 2.765, 22.621], [2.906, 0.362, 20.611], [2.562, 6.253, 18.402], [8.208, 9.689, 18.95], [4.606, 6.923, 19.11], [8.135, 7.682, 13.699], [1.902, 0.45, 16.574], [0.825, 2.363, 15.116], [7.011, 6.169, 14.354], [1.161, 9.453, 21.095], [9.909, 8.341, 20.808], [6.406, 0.366, 20.611], [1.157, 0.324, 22.564], [4.66, 4.204, 21.094], [2.907, 5.612, 20.61], [8.147, 4.479, 18.968], [10.692, 4.792, 14.139], [6.411, 6.866, 22.196], [6.404, 5.615, 20.61], [6.418, 5.945, 18.531], [1.18, 4.593, 18.941], [8.263, 7.007, 18.324], [4.661, 0.324, 22.567], [1.598, 2.068, 18.685], [6.411, 8.339, 20.808], [4.585, 1.613, 18.264], [9.898, 5.616, 20.61], [8.364, 3.249, 17.296], [10.516, 0.41, 15.305], [9.91, 3.09, 20.808], [2.91, 1.617, 22.194], [9.869, 0.465, 18.56], [4.66, 5.573, 22.566], [10.034, 2.046, 17.231], [9.304, 7.221, 15.637], [0.855, 7.174, 18.487], [1.369, 7.528, 13.883], [6.718, 10.147, 16.967], [6.841, 0.606, 15.083], [8.159, 1.793, 18.799], [6.87, 4.919, 16.825], [0.576, 6.249, 15.273], [2.921, 1.383, 14.877], [8.766, 1.374, 15.025], [9.661, 3.081, 13.832], [8.936, 3.88, 12.117], [1.788, 10.201, 14.218], [1.998, 5.408, 16.616]]}, "run_times": ["melt and quench of 2 cells with the learned potential PET-MAD, 64 runs (156 atoms): 1,876 to 5,556 s each on 4 vCPUs (AMD EPYC, Intel Xeon).", "r²SCAN relaxation, 128 runs (156 atoms): 100 to 693 s each on 16 vCPUs (AMD EPYC, Intel Xeon).", "HSE06 single point, 4 runs (156 atoms): 367 to 879 s each on 16 vCPUs (AMD EPYC, Intel Xeon)."]}